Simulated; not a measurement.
{"formula": "GeTe", "space_group": "Fm-3m", "property": "dielectric response", "method": {"name": "r²SCAN perturbation theory for the field, and r²SCAN+rVV10 finite displacements for the vibrations, at 0 K", "program": "dft", "known_error": "In our tests against measurements, in r²SCAN, electronic permittivities were typically 5% off (81 crystals)."}, "notes": ["The remaining notes are on the crystal's structure and ground state.", "A real form can lie above another if it is made at high pressure or temperature. DFT can also misrank two forms, as r²SCAN puts rutile above anatase, and hcp Co above bcc.", "With spin–orbit coupling a gap in r²SCAN+rVV10 is usually too narrow, so it needn't be nearer the real one than the gap without."], "caution": "Some of these results are doubtful; see the notes after them.", "structure": {"cell": {"a": 5.945}, "sites": [["Ge", "4a", 0, 0, 0], ["Te", "4b", 0.5, 0.5, 0.5]], "relaxed_in": "r²SCAN+rVV10", "starting_structure": "a calculated one from the Materials Project"}, "values": {"static_permittivity": null, "electronic_permittivity": null, "ionic_permittivity": null, "refractive_index": null, "principal_refractive_indices": null, "birefringence": null, "reflectance_below_the_gap": null, "electronic_polarisability_Å3_per_formula_unit": null, "static_permittivity_tensor": null, "electronic_permittivity_tensor": null, "born_charges_e": null, "infrared_active_frequencies_cm-1": null, "permittivity_that_each_adds": null, "other_optical_frequencies_cm-1": null, "highest_polar_longitudinal_frequency_cm-1": null}, "ground_state": {"method": "r²SCAN+rVV10", "program": "dft", "energy_above_hull_meV_per_atom": 49, "magnetic_order": "none"}, "notes_on_the_results": {"notes": ["The numbers that follow are only as calculated, and are too unsure to count as results. In r²SCAN+rVV10 the least direct gap is only 0.12 eV, which is too small for us to rely on the response to a field.", "Electronic permittivity ε∞, with the ions held: 99.44. Well below the gap and above the vibrations, the mean gives a refractive index of 9.972.", "Born charges in e, as means over directions: Ge +10.73, Te −10.73.", "The static permittivity is too unsure to count as a result. A vibration at Γ is imaginary, at 117i cm⁻¹, so in r²SCAN+rVV10 the crystal would distort, unless zero-point motion or heat holds it. The ions' response holds only at a minimum. Moving the atoms along the vibration at 117i cm⁻¹ would lower the space group to I4mm, R3m or Imm2, or further, depending on how its components are combined. From the electrons and the real vibrations alone, the static permittivity would be 99.4.", "Optical vibrations at Γ, without the longitudinal shift, in cm⁻¹: 117i* (×3). Those marked * are infrared-active. With the field that a long polar wave brings, the highest frequency in any direction is 98 cm⁻¹.", "Spin–orbit coupling closes the gap in r²SCAN+rVV10, so these values, which leave it out, may be far off.", "The remaining notes are on the crystal's structure and ground state.", "The crystal lies 49 meV per atom above another structure of this formula, one from Alexandria in space group R-3m, whose strongest bonds, judged by their lengths, form layers.", "In r²SCAN+rVV10, a gap as narrow as this crystal's is often half the real one, or less."]}, "run_times": {"this_property": ["r²SCAN+rVV10 finite-difference Γ-point phonons with their ground state (2 atoms, 9×9×9 k-mesh): 23 s on 4 vCPUs (Intel Xeon).", "r²SCAN DFPT permittivity and Born charges with their ground state (2 atoms, 9×9×9 k-mesh, 18×18×18 k-mesh for the field's response in a reduced basis): 85 s on 4 vCPUs (Intel Xeon).", "Together these used 7.2 vCPU-minutes."]}}